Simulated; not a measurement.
{"formula": "NaCaVO4", "space_group": "Cmcm", "property": "phonon spectrum", "method": {"name": "harmonic phonons by finite displacements in r²SCAN", "program": "The DFT code for the forces and phonopy 4.13 for the interpolation, with our own scripts for the force constants and sums", "known_error": "In our tests of r²SCAN on insulators without moments, the highest optical frequency at Γ, without any longitudinal shift, was typically 1.3% from the measured one (91 crystals) and the entropy at 298 K 1.2% (62), with nine in ten within about 6 and 4%, but one soft polar mode was 30% too low."}, "notes": ["The force constants are from frozen waves at 6 distinct wavevectors, on a superlattice that is at least 10 Å across.", "The LO–TO splitting is from Born charges and ε∞ found by perturbation theory with r²SCAN.", "The optical frequencies at Γ are without the shift of the longitudinal modes.", "The sums over the modes are given whether or not the crystal survives to each temperature, and leave out anharmonicity and thermal expansion.", "An instability between the calculated wavevectors could be missed, as could a weak one to a uniform strain.", "The Debye temperature is that of a Debye spectrum with the same mean frequency, and can lie far from the usual one, which rests on the sound waves.", "Wavevectors q are in the reciprocal axes of the conventional cell. After ≡ comes the shortest equivalent one.", "The remaining notes are on the crystal's structure and ground state.", "In a chromate or an alkali metal's vanadate, the gap in r²SCAN can be too wide, as four were by 15 to 23% in our tests."], "caution": "Some of these results are doubtful; see the notes after them.", "structure": {"cell": {"a": 5.876, "b": 9.262, "c": 7.119}, "sites": [["Na", "4c", 0, 0.3204, 0.25], ["Ca", "4a", 0, 0, 0], ["V", "4c", 0, 0.6472, 0.25], ["O", "8f", 0, 0.2469, 0.5576], ["O", "8g", 0.2396, 0.5367, 0.25]], "relaxed_in": "r²SCAN", "starting_structure": "a calculated one from the Materials Project"}, "values": {"has_imaginary_modes": false, "highest_frequency_cm-1": 960, "optical_frequencies_at_gamma_cm-1": [60, 77, 87, 123, 129, 133, 149, 161, 175, 188, 198, 198, 211, 220, 244, 245, 252, 264, 294, 295, 304, 347, 357, 362, 365, 378, 383, 396, 413, 414, 415, 752, 754, 787, 799, 843, 891, 900, 911], "highest_longitudinal_frequency_at_gamma_cm-1": 960, "frequencies_at_zone_boundary_cm-1": {"q = (1, 0, 0) ≡ (0, 1, 0)": [32, 36, 81, 104, 108, 110, 112, 118, 134, 135, 157, 174, 181, 184, 207, 214, 220, 234, 236, 241, 273, 280, 296, 305, 334, 347, 365, 371, 379, 383, 394, 410, 429, 455, 761, 762, 835, 839, 862, 885, 895, 942], "q = (1, 0, 1/2) ≡ (0, 1, 1/2)": [41, 41, 99, 99, 107, 107, 144, 144, 153, 153, 187, 187, 191, 191, 195, 195, 227, 227, 230, 230, 246, 246, 295, 295, 343, 343, 371, 371, 380, 380, 410, 410, 433, 433, 761, 761, 833, 833, 887, 887, 911, 911], "q = (1/2, 1/2, 0)": [57, 72, 82, 102, 108, 111, 114, 122, 142, 164, 165, 191, 193, 198, 201, 224, 227, 235, 237, 259, 264, 279, 285, 293, 346, 355, 358, 363, 375, 379, 409, 409, 414, 437, 780, 780, 787, 854, 868, 882, 896, 922], "q = (0, 0, 1/2)": [62, 62, 84, 84, 95, 95, 132, 132, 138, 138, 189, 189, 196, 196, 216, 216, 225, 225, 233, 233, 250, 250, 321, 321, 349, 349, 370, 370, 375, 375, 415, 415, 422, 422, 753, 753, 791, 791, 892, 892, 934, 934], "q = (1/2, 1/2, 1/2)": [81, 81, 112, 112, 126, 126, 146, 146, 157, 157, 179, 179, 192, 192, 204, 204, 229, 229, 242, 242, 252, 252, 284, 284, 353, 353, 366, 366, 377, 377, 408, 408, 419, 419, 778, 778, 815, 815, 881, 881, 912, 912]}, "dispersion_cm-1": {"(ζ, 0, 0)": {"ζ = 0": [0, 0, 0, 77, 87, 105, 123, 129, 134, 149, 161, 175, 188, 198, 198, 211, 220, 244, 252, 264, 294, 295, 304, 326, 347, 357, 362, 365, 377, 383, 396, 413, 414, 415, 752, 787, 799, 843, 880, 891, 900, 911], "ζ = 1/2*": [62, 73, 78, 104, 107, 113, 131, 134, 135, 151, 154, 181, 197, 197, 218, 221, 227, 234, 245, 256, 264, 285, 285, 287, 353, 355, 358, 359, 373, 388, 394, 406, 422, 434, 773, 783, 800, 862, 864, 885, 889, 915], "ζ = 1": [32, 36, 81, 104, 108, 110, 112, 118, 134, 135, 157, 174, 181, 184, 207, 214, 220, 234, 236, 241, 273, 280, 296, 305, 334, 347, 365, 371, 379, 383, 394, 410, 429, 455, 761, 762, 835, 839, 862, 885, 895, 942]}, "(0, ζ, 0)": {"ζ = 0": [0, 0, 0, 60, 77, 87, 123, 129, 133, 149, 161, 175, 188, 198, 211, 215, 220, 244, 245, 252, 292, 295, 304, 327, 347, 357, 362, 365, 378, 383, 396, 414, 415, 436, 752, 754, 799, 836, 843, 891, 911, 960], "ζ = 1/2": [31, 53, 61, 74, 88, 113, 124, 130, 142, 150, 163, 165, 166, 176, 180, 227, 229, 241, 243, 266, 273, 283, 300, 307, 341, 349, 373, 375, 377, 385, 394, 403, 434, 437, 756, 758, 818, 838, 852, 891, 899, 952], "ζ = 1": [32, 36, 81, 104, 108, 110, 112, 118, 134, 135, 157, 174, 181, 184, 207, 214, 220, 234, 236, 241, 273, 280, 296, 305, 334, 347, 365, 371, 379, 383, 394, 410, 429, 455, 761, 762, 835, 839, 862, 885, 895, 942]}, "(0, 0, ζ)": {"ζ = 0": [0, 0, 0, 60, 77, 87, 123, 131, 133, 149, 161, 175, 188, 198, 198, 214, 220, 244, 245, 264, 280, 294, 304, 323, 347, 357, 362, 365, 377, 383, 413, 414, 415, 415, 752, 754, 787, 799, 891, 900, 911, 947], "ζ = 1/4*": [42, 42, 65, 77, 79, 114, 119, 122, 132, 143, 166, 179, 197, 200, 211, 212, 223, 227, 244, 258, 260, 274, 314, 322, 346, 354, 366, 367, 374, 381, 413, 414, 418, 420, 752, 754, 788, 796, 891, 895, 921, 943], "ζ = 1/2": [62, 62, 84, 84, 95, 95, 132, 132, 138, 138, 189, 189, 196, 196, 216, 216, 225, 225, 233, 233, 250, 250, 321, 321, 349, 349, 370, 370, 375, 375, 415, 415, 422, 422, 753, 753, 791, 791, 892, 892, 934, 934]}}, "density_of_states": {"bin_width_cm-1": 50, "percent_of_modes": [1, 8, 13, 12, 12, 10, 3, 13, 9, 0, 0, 0, 0, 0, 0, 6, 4, 6, 4, 0]}, "mean_frequency_cm-1": 355, "mean_frequency_by_element_cm-1": {"Na": 171, "Ca": 218, "V": 423, "O": 419}, "debye_temperature_of_the_mean_frequency_K": 682, "widest_gap_cm-1": 296, "branch_groups": [{"branches": 24, "range_cm-1": [0, 327], "kinetic_energy_percent": {"O": 40, "Na": 24, "Ca": 23, "V": 12}}, {"branches": 10, "range_cm-1": [334, 455], "kinetic_energy_percent": {"O": 85, "V": 11}}, {"branches": 8, "range_cm-1": [751, 960], "kinetic_energy_percent": {"O": 75, "V": 25}}], "zero_point_energy_meV_per_atom": 66.1, "vibrational_free_energy_meV_per_atom": {"50 K": 66, "100 K": 64, "200 K": 53, "298 K": 35, "600 K": -58, "1000 K": -237}, "vibrational_entropy_J_per_K_mol_atoms": {"50 K": 1.6, "100 K": 5.9, "200 K": 14.6, "298 K": 21.6, "600 K": 36.5, "1000 K": 48.6}, "isochoric_heat_capacity_J_per_K_mol_atoms": {"50 K": 3.5, "100 K": 9.2, "200 K": 15.9, "298 K": 19.2, "600 K": 22.9, "1000 K": 24.2}, "isochoric_specific_heat_at_298_K_J_per_g_K": 0.754, "mean_on_site_force_constant_N_per_m": {"Na": 49, "Ca": 130, "V": 825, "O": 233}, "rms_displacement_along_one_axis_at_298_K_Å": null, "rms_displacement_along_one_axis_at_0_K_Å": null, "rms_displacement_by_axis_at_298_K_Å": null}, "ground_state": {"method": "r²SCAN", "program": "dft", "energy_above_hull_meV_per_atom": 13, "magnetic_order": "none"}, "notes_on_the_results": {"notes": ["No mode is imaginary at the wavevectors that were calculated. Between them the interpolation dips to 15i cm⁻¹ in a few modes, which is probably its own error. Calculated directly at q = (0, 1/2, 0), where it gave 15i, the lowest mode is 31 cm⁻¹.", "The zone's boundary is listed only where a wave doubles the cell. The softest mode there has 44% of its kinetic energy on Na, 25% on O and 24% on Ca, and moves the atoms mostly along a. Na moves furthest.", "The displacements are unsettled and may be far off, and the sums at 50 to 200 K are less sure than the rest, since they rest on the longest waves, which the interpolation makes too soft.", "The dispersion's lines are in the reciprocal axes of the conventional cell, and run from Γ up to the wave that doubles the primitive cell. A point with * is interpolated, which is least sure for the lowest branches, and can make a real mode imaginary. At ζ = 0 the longitudinal modes have their shift for that direction. Here the interpolation may well make the lowest modes too soft.", "The remaining notes are on the crystal's structure and ground state.", "The crystal lies 13 meV per atom above another structure of this formula, one built by analogy with a form of NaCaAsO₄, in space group Pnma."]}, "run_times": {"this_property": ["r²SCAN single point, 18 runs (14 atoms): from 9 s (48 k-points) to 27 s (64 k-points) on 4 vCPUs (AMD EPYC), summing to 6.0 min.", "r²SCAN single point, 54 runs: from 8 s (28 atoms, 32 k-points) to 29 s (56 atoms, 12 k-points) on 16 vCPUs (AMD EPYC), summing to 12 min.", "r²SCAN DFPT permittivity and Born charges with their ground state (14 atoms, 48 k-points, further k-points of its own for the field's response): 8 s on 16 vCPUs (AMD EPYC).", "phonopy, phonon spectrum and thermal properties from given force constants (14 atoms): 3 s on 4 vCPUs (AMD EPYC).", "phonopy, phonon density of states from given force constants (14 atoms): 2 s on 4 vCPUs (AMD EPYC).", "phonopy, phonon dispersion from given force constants (14 atoms): 2 s on 4 vCPUs (AMD EPYC).", "Together these used 3.6 vCPU-hours."]}}